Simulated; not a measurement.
{"material": "amorphous Zr₅₁Al₃₇La₁₂ oxide", "family": "amorphous high-κ oxides", "design": {"base": "Zr", "second": "La", "second_percent": 12, "third": "Al", "third_percent": 37, "fourth": null, "fourth_percent": 0, "nitrogen": 0}, "nominal_atomic_percent": {"Al": 13.43, "La": 4.36, "O": 63.7, "Zr": 18.51}, "method": "One cell of this glass, which learned potentials quenched from the melt and DFT then relaxed. One cell's values scatter about the glass's. Springs kept the hot anions from pairing. So fast a quench leaves more disorder than a real glass has, and the composition may really crystallise or unmix. VASP then calculated the cells in r²SCAN+rVV10 at one k-point, without spin. A learned potential proposes how the ions follow a strain or a field, and directions in which it slides are pinned. That can leave one cell's modulus a fifth too high. The moduli are Voigt's averages, an upper bound. Neighbours are counted within 1.32 times the cation's usual distance to its three nearest anions, and their means are over the cations. The mean bond length averages each kind of bond's median. The formation energy is from the elements' crystals and molecules, with no correction. The electrons' responses are plain r²SCAN's. The spectrum is of independent electrons on a finer mesh, with the empty bands raised by HSE06's shift. Tauc's line is fitted where α is 30,000 to 200,000 per cm, and no gap is given where it ends well below the cells' lowest transitions. The index is at 633 nm, from ε∞ in a finite field, with that spectrum's dispersion.", "check_against_measurements": {"summary": "Against measurements on dense films and bulk glasses of oxides and oxynitrides, this method's mean error, and its root-mean-square error in a change, were: density 1% low and 5% (45 cases); Young's modulus 18% low and 21% (29 cases); index 1% high and 3% (34 cases); dielectric constant κ 3% low and 37% (76 cases); Tauc gap 13% low and 23% (31 cases, and 1 with no value). Over amorphous materials of all sorts, they were 1% high and 2% for 50 bond lengths, and 1% high and 13% for 53 coordination numbers. No formation energy or thermal conductivity was compared.", "properties": {"density": {"bar": "met", "least_change_taken_as_resolved": "12%"}, "Young's modulus": {"bar": "missed, with an error in a change of 21% (23% among films), against a bar of 11% and 64% for predicting no change", "least_change_taken_as_resolved": "26%"}, "refractive index": {"bar": "missed, with an error in a change of 4.1% among films, against a bar of 3.5% and 19% for predicting no change", "least_change_taken_as_resolved": "7%"}, "dielectric constant κ": {"bar": "missed, with an error in a change of 37% (45% among films), against a bar of 15% and 90% for predicting no change", "least_change_taken_as_resolved": "57%"}, "Tauc gap": {"bar": "missed, with an error in a change of 23%, against a bar of 9% and 39% for predicting no change", "least_change_taken_as_resolved": "26%"}, "mean bond length": {"bar": "missed, with an error in a change of 2.7% among films, against a bar of 2% and 22% for predicting no change", "least_change_taken_as_resolved": "4%"}, "mean coordination number": {"bar": "missed, with an error in a change of 13% (15% among films), against a bar of 10% and 69% for predicting no change", "least_change_taken_as_resolved": "17%"}}}, "known_limit": "In the comparison with measurements, five of nine films with much La or Zr had a calculated κ of 1.6 to 1.8 times the measured one, though two of LaLuO₃ had a third too little. So a rise in κ that comes from adding either may not be real.", "atoms_in_the_cell": {"Al": 14, "La": 4, "O": 65, "Zr": 19}, "density_g_per_cm3": 4.689, "youngs_modulus_gpa": 122.89, "mean_coordination": 5.757, "mean_bond_length_angstrom": 2.099, "formation_energy_ev_per_atom": -3.497, "static_dielectric_constant": 17.601, "refractive_index": 1.974, "tauc_gap_ev": 5.448, "bulk_modulus_gpa": 115.547, "shear_modulus_gpa": 46.453, "electronic_dielectric_constant": 3.787, "hse06_gap_between_levels_at_gamma_ev": 5.131, "failures": [], "structure_from_the_learned_potential": {"cubic_cell_side_angstrom": 10.977, "positions_angstrom": {"Al": [[2.787, 6.536, 0.79], [7.175, 5.777, 9.705], [9.866, 6.376, 10.102], [6.343, 2.551, 3.895], [7.698, 8.305, 0.485], [8.494, 10.145, 2.421], [3.041, 9.241, 4.605], [6.513, 5.69, 4.688], [5.409, 9.648, 6.608], [8.433, 10.874, 10.283], [1.045, 10.616, 6.738], [0.387, 9.112, 9.308], [9.23, 5.2, 4.29], [1.439, 2.464, 7.528]], "La": [[3.596, 1.413, 9.531], [5.038, 8.754, 9.656], [0.549, 3.851, 1.006], [3.655, 1.425, 5.131]], "O": [[0.224, 7.404, 9.641], [10.095, 4.055, 5.327], [5.706, 4.226, 4.079], [3.407, 7.975, 0.025], [10.169, 6.087, 1.097], [3.975, 5.768, 1.73], [9.014, 8.659, 1.626], [4.085, 10.617, 0.532], [6.473, 4.943, 0.245], [10.07, 10.253, 9.904], [8.816, 3.315, 0.4], [2.347, 7.891, 5.458], [3.445, 2.81, 3.213], [10.771, 8.992, 4.184], [8.014, 0.429, 6.316], [7.406, 9.459, 10.183], [8.291, 2.835, 7.187], [10.612, 6.416, 4.159], [6.195, 8.34, 1.348], [5.501, 2.521, 8.894], [4.671, 9.85, 5.014], [9.33, 0.21, 3.567], [5.752, 2.129, 5.701], [8.175, 6.702, 10.943], [10.525, 4.748, 9.637], [7.795, 5.833, 3.25], [0.405, 2.023, 4.507], [0.811, 5.823, 6.773], [3.572, 8.823, 2.962], [4.36, 8.487, 7.364], [5.374, 6.914, 4.024], [8.724, 6.409, 8.637], [9.385, 8.12, 6.41], [8.366, 0.34, 1.091], [1.584, 4.575, 3.049], [7.593, 4.138, 9.224], [10.685, 2.007, 10.142], [2.143, 1.653, 0.415], [7.897, 1.404, 9.508], [8.093, 2.411, 4.272], [4.822, 2.35, 0.377], [7.45, 9.479, 3.709], [3.041, 5.362, 5.124], [7.013, 2.974, 2.032], [8.09, 5.771, 5.6], [6.989, 8.897, 6.408], [1.993, 0.803, 7.645], [3.224, 6.147, 8.287], [6.229, 6.964, 8.868], [10.701, 2.509, 7.479], [1.948, 5.37, 10.814], [1.974, 10.52, 5.214], [9.593, 4.073, 2.749], [2.082, 3.419, 8.823], [5.407, 1.135, 3.228], [10.497, 0.046, 5.925], [2.462, 0.191, 2.813], [0.754, 9.109, 7.553], [5.37, 10.965, 7.775], [0.486, 9.873, 1.772], [1.635, 10.007, 10.274], [1.596, 7.484, 1.758], [10.859, 1.563, 1.929], [2.238, 3.054, 6.096], [5.787, 6.083, 6.363]], "Zr": [[8.72, 9.804, 5.425], [1.086, 4.254, 4.935], [1.513, 5.358, 8.848], [3.802, 4.795, 3.355], [0.318, 7.553, 5.902], [0.413, 0.54, 0.206], [3.931, 1.34, 1.846], [8.878, 2.149, 2.376], [6.642, 2.956, 10.727], [7.6, 7.025, 7.125], [3.861, 6.659, 6.539], [2.535, 9.437, 1.218], [5.599, 8.623, 3.199], [9.538, 2.025, 5.774], [6.633, 1.685, 7.44], [8.18, 5.072, 1.469], [9.361, 3.084, 9.023], [10.756, 7.714, 2.427], [0.499, 0.175, 3.653]]}}, "structure_relaxed_by_dft": {"cubic_cell_side_angstrom": 10.949, "positions_angstrom": {"Al": [[2.79, 6.521, 0.802], [7.138, 5.763, 9.687], [9.848, 6.367, 10.075], [6.322, 2.527, 3.887], [7.676, 8.289, 0.46], [8.469, 10.117, 2.414], [3.026, 9.198, 4.574], [6.516, 5.687, 4.674], [5.383, 9.619, 6.571], [8.407, 10.852, 10.231], [1.037, 10.588, 6.713], [0.397, 9.091, 9.274], [9.228, 5.192, 4.281], [1.426, 2.464, 7.519]], "La": [[3.553, 1.421, 9.535], [5.003, 8.759, 9.619], [0.577, 3.803, 0.972], [3.632, 1.389, 5.158]], "O": [[0.242, 7.388, 9.622], [10.082, 4.049, 5.327], [5.736, 4.222, 4.044], [3.392, 7.961, 0.022], [10.143, 6.079, 1.086], [4.013, 5.771, 1.709], [8.986, 8.641, 1.605], [4.092, 10.602, 0.512], [6.459, 4.946, 0.271], [10.04, 10.215, 9.856], [8.788, 3.316, 0.427], [2.343, 7.844, 5.422], [3.494, 2.79, 3.261], [10.701, 8.969, 4.166], [7.989, 0.451, 6.322], [7.379, 9.44, 10.125], [8.251, 2.865, 7.164], [10.622, 6.382, 4.144], [6.171, 8.321, 1.313], [5.475, 2.51, 8.911], [4.65, 9.811, 4.981], [9.284, 0.214, 3.565], [5.722, 2.147, 5.684], [8.158, 6.69, 10.9], [10.493, 4.737, 9.623], [7.798, 5.86, 3.237], [0.437, 2.032, 4.495], [0.803, 5.819, 6.793], [3.558, 8.788, 2.932], [4.332, 8.46, 7.329], [5.342, 6.888, 4.021], [8.721, 6.38, 8.613], [9.364, 8.116, 6.412], [8.375, 0.325, 1.065], [1.63, 4.542, 2.983], [7.55, 4.127, 9.218], [10.631, 1.987, 10.113], [2.108, 1.632, 0.449], [7.86, 1.409, 9.477], [8.073, 2.415, 4.264], [4.746, 2.416, 0.417], [7.431, 9.44, 3.693], [3.032, 5.329, 5.102], [6.965, 2.899, 2.025], [8.091, 5.755, 5.584], [6.967, 8.882, 6.392], [1.997, 0.806, 7.602], [3.242, 6.111, 8.291], [6.218, 6.971, 8.852], [10.665, 2.502, 7.471], [1.943, 5.367, 10.797], [1.949, 10.46, 5.192], [9.576, 4.071, 2.756], [2.057, 3.397, 8.834], [5.427, 1.063, 3.235], [10.467, 0.057, 5.912], [2.466, 0.184, 2.823], [0.765, 9.08, 7.529], [5.305, 0.013, 7.708], [0.48, 9.842, 1.767], [1.635, 9.997, 10.232], [1.597, 7.473, 1.754], [10.826, 1.541, 1.936], [2.24, 3.059, 6.104], [5.785, 6.06, 6.349]], "Zr": [[8.686, 9.789, 5.416], [1.099, 4.198, 4.87], [1.511, 5.354, 8.827], [3.836, 4.796, 3.339], [0.32, 7.527, 5.894], [0.383, 0.522, 0.211], [3.956, 1.317, 1.875], [8.85, 2.15, 2.369], [6.59, 2.964, 10.731], [7.593, 7.008, 7.113], [3.851, 6.615, 6.524], [2.526, 9.418, 1.206], [5.581, 8.6, 3.173], [9.506, 2.039, 5.776], [6.603, 1.699, 7.429], [8.193, 5.09, 1.46], [9.323, 3.092, 9.003], [10.723, 7.694, 2.421], [0.488, 0.177, 3.638]]}}, "run_times": ["melt and quench on the learned potential PET-MAD-S 1.6, 6 runs (99 to 102 atoms): 3,077 to 3,475 s each on 4 vCPUs (Intel Xeon).", "r²SCAN+rVV10 relaxation in VASP, 6 runs (99 to 102 atoms): 265 to 710 s each on 16 vCPUs (AMD EPYC, Intel Xeon).", "r²SCAN response to a field in VASP, 4 runs (99 to 102 atoms): 1,355 to 2,646 s each on 16 vCPUs (Intel Xeon).", "r²SCAN+rVV10 force constants in VASP, 4 runs (99 to 102 atoms): 548 to 810 s each on 16 vCPUs (AMD EPYC, Intel Xeon).", "r²SCAN+rVV10 elastic constants in VASP, 6 runs (99 to 102 atoms): 751 to 1,518 s each on 16 vCPUs (AMD EPYC, Intel Xeon).", "HSE06 levels in VASP, 4 runs (99 to 102 atoms): 169 to 345 s each on 16 vCPUs (AMD EPYC, Intel Xeon).", "r²SCAN optical spectrum in VASP, 4 runs (99 to 102 atoms): 605 to 1,098 s each on 16 vCPUs (AMD EPYC, Intel Xeon)."]}